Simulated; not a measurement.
{"formula": "ZrSiO4", "space_group": "I4_1/amd", "property": "a dopant's or impurity's charge states, levels and formation energy", "of": {"defect": "interstitial Pd"}, "series": ["Guests between the atoms in ZrSiO4 (I4_1/amd)", "Pd between the atoms in different crystals"], "results": {"r²SCAN": {"method": {"name": "r²SCAN supercell at one k-point, searched from several starting structures in PBEsol, corrected for its size, and set against HSE06's band edges, with the energies of the states that are stable or nearly so from a larger supercell of 252 atoms", "program": "VASP 6.6.1 for the supercells and the alignment of the band edges, and our DFT code for the host's permittivities, gap in HSE06 and competing phases, with our own scripts for the search, the relaxations and the size correction", "known_error": "As it's run here, against 10 measured levels of interstitials (all in Si or Ge), this method was 0.08 eV off on average, or 7% of the gap (18% at worst), where guessing mid-gap is 27% off. Any that it didn't find in the gap (2) count as at its edge. That passed our mark. As it's run here, against 33 measured levels of 4d and 5d metals on a site (21 in Si or Ge), this method was 0.18 eV off on average, or 14% of the gap (35% at worst), and mostly too high, where guessing mid-gap is 26% off. Any that it didn't find in the gap (5) count as at its edge. That passed our mark. The tests of the method as it's run here weren't blind: the calculation, and our rules for which values count, were refined after results on those cases had been seen, though nothing was fitted to them. Formation energies were checked only for 8 interstitial 3d metals in Si, and were 0.43 eV (16%) from measured ones on average, and mostly too low.", "formation_energies": "They are VASP's, all lowered by 0.12 eV, which is our DFT code's difference from it on single points at a charge of +1, each with its own elements. That is because VASP's PAW files here are lighter."}, "values": {"host_band_gap_in_HSE06_eV": 6.45, "stable_charges": [4, 3, 2, 1, 0, -2], "further_charges_may_be_stable": true, "transition_levels": [{"charges": "+4/+3", "above_valence_band_eV": 0.67, "below_conduction_band_eV": 5.78}, {"charges": "+3/+2", "above_valence_band_eV": 1.36, "below_conduction_band_eV": 5.09}, {"charges": "+2/+1", "above_valence_band_eV": 2.34, "below_conduction_band_eV": 4.11}, {"charges": "+1/0", "above_valence_band_eV": 3.41, "below_conduction_band_eV": 3.04}, {"charges": "0/-2", "above_valence_band_eV": 5.35, "below_conduction_band_eV": 1.09}], "formation_energy_with_fermi_level_at_valence_band_top_eV": {"+4": -2.53, "+3": -1.87, "+2": -0.5, "+1": 1.84, "0": 5.25, "-1": 10.95, "-2": 15.96}, "formation_energy_with_fermi_level_in_mid_gap_eV": 5.06, "growth_for_these_energies": {"favours_the_defect": "most", "chemical_potentials_from_elements_at_0_K_eV": {"Pd": 0.0}, "in_equilibrium_with": ["elemental Pd"]}, "unpaired_electrons": {"+4": 0, "+3": 1, "+2": null, "+1": 1, "0": 0, "-2": 0}, "capture_of_a_carrier": {"charge_before": 0, "captures": "hole", "zero_phonon_line_eV": 3.41, "relaxation_energy_eV": 1.12, "mean_phonon_energy_meV": 64, "huang_rhys_factor": 17.6, "classical_barrier_to_nonradiative_capture_eV": 1.17, "emission_peak_if_radiative_eV": 2.29, "emission_width_at_300_K_eV": 0.68}}, "bader_charges": {"method": "Bader's partition of r²SCAN's density in our DFT code, on VASP's structures and spins, in units of e. They are usually much smaller than formal charges.", "by_the_cell's_charge": {"+4": {"guest": 1.4, "nearest_neighbours": [{"element": "O", "count": 6, "mean_charge": -1.31, "in_the_perfect_crystal": -1.52}]}, "+3": {"guest": 1.14, "nearest_neighbours": [{"element": "O", "count": 6, "mean_charge": -1.38, "in_the_perfect_crystal": -1.52}]}, "+2": {"guest": 0.81, "nearest_neighbours": [{"element": "O", "count": 4, "mean_charge": -1.38, "in_the_perfect_crystal": -1.52}]}, "+1": {"guest": 0.47, "nearest_neighbours": [{"element": "Si", "count": 1, "mean_charge": 3.3, "in_the_perfect_crystal": 3.32}, {"element": "O", "count": 5, "mean_charge": -1.47, "in_the_perfect_crystal": -1.52}]}, "0": {"guest": -0.02, "nearest_neighbours": [{"element": "Si", "count": 2, "mean_charge": 3.27, "in_the_perfect_crystal": 3.32}, {"element": "O", "count": 4, "mean_charge": -1.47, "in_the_perfect_crystal": -1.52}]}, "−2": {"guest": -0.71, "nearest_neighbours": [{"element": "Zr", "count": 3, "mean_charge": 2.6, "in_the_perfect_crystal": 2.77}, {"element": "Si", "count": 2, "mean_charge": 3.17, "in_the_perfect_crystal": 3.32}, {"element": "O", "count": 4, "mean_charge": -1.52, "in_the_perfect_crystal": -1.52}]}, "−3": {"guest": -0.82, "nearest_neighbours": [{"element": "Zr", "count": 3, "mean_charge": 2.46, "in_the_perfect_crystal": 2.77}, {"element": "Si", "count": 2, "mean_charge": 3.15, "in_the_perfect_crystal": 3.32}, {"element": "O", "count": 4, "mean_charge": -1.54, "in_the_perfect_crystal": -1.52}]}}}, "second_code": {"method": "Our DFT code repeated the stable states in r²SCAN as single points on VASP's structures and spins, with its own PAW files and its own energies of the elements. It then searched each for a lower electronic state, with the spin free and the atoms held. The structures, the band edges, any change in a larger supercell and any hydrogen-like estimate are taken from the first calculation, so those aren't checked.", "levels_above_valence_band": {"(+4/+3)": {"VASP_eV": 0.67, "dft_eV": 0.7, "difference_as_percent_of_the_gap": 0.6}, "(+3/+2)": {"VASP_eV": 1.36, "dft_eV": 1.39, "difference_as_percent_of_the_gap": 0.5}, "(+2/+1)": {"VASP_eV": 2.34, "dft_eV": 2.35, "difference_as_percent_of_the_gap": 0.0}, "(+1/0)": {"VASP_eV": 3.41, "dft_eV": 3.43, "difference_as_percent_of_the_gap": 0.3}, "(0/−2)": {"VASP_eV": 5.35, "dft_eV": 5.38, "difference_as_percent_of_the_gap": 0.5}}, "formation_energy_from_the_elements_in_mid_gap": {"VASP_eV": 5.18, "dft_eV": 5.06, "difference_as_percent": -2.3}, "search_by_charge": {"+4": "It found no state more than 0.05 eV lower.", "+3": "It found no state more than 0.05 eV lower.", "+2": "It found no state more than 0.05 eV lower.", "+1": "It found no state more than 0.05 eV lower.", "0": "It found no state more than 0.05 eV lower.", "−2": "It found no state more than 0.05 eV lower.", "−3": "It found no state more than 0.05 eV lower."}}, "g0w0": {"method": "Our DFT code ran G₀W₀ from r²SCAN, without spin–orbit coupling, on the host's own cell, with a k-mesh of 3×3×3, and on the defect's closed shells, with the supercell's 96 sites and one k-point. A closed shell's quasiparticle gives the level with the atoms held, and our own code corrects that for the cell's size, taking its charge as a point. VASP's energy of the relaxation that follows is added where an electron leaves, and subtracted where one arrives. A level that takes several electrons at once is the mean of its steps. These levels weren't converged in the cell's size or checked against measurements, and a d or f level can depend strongly on the functional from which G₀W₀ starts.", "host's_gap_eV": 7.19, "levels": {"(+4/+3)": {"r²SCAN's_level_as_percent_of_HSE06's_gap": 10, "G₀W₀'s_level_above_its_valence_band_eV": 0.71, "as_percent_of_its_gap": 10, "steps": [{"from_charge": 4, "to_charge": 3, "G₀W₀'s_level_with_the_atoms_held_eV": 2.1, "r²SCAN's_relaxation_energy_eV": 1.34, "change_in_a_larger_supercell_eV": -0.05}]}, "(+3/+2)": {"r²SCAN's_level_as_percent_of_HSE06's_gap": 21, "G₀W₀'s_level_above_its_valence_band_eV": 1.45, "as_percent_of_its_gap": 20, "steps": [{"from_charge": 2, "to_charge": 3, "G₀W₀'s_level_with_the_atoms_held_eV": 0.45, "r²SCAN's_relaxation_energy_eV": 1.06, "change_in_a_larger_supercell_eV": -0.06}]}, "(+2/+1)": {"r²SCAN's_level_as_percent_of_HSE06's_gap": 36, "G₀W₀'s_level_above_its_valence_band_eV": 2.44, "as_percent_of_its_gap": 34, "steps": [{"from_charge": 2, "to_charge": 1, "G₀W₀'s_level_with_the_atoms_held_eV": 3.86, "r²SCAN's_relaxation_energy_eV": 1.36, "change_in_a_larger_supercell_eV": -0.05}]}, "(+1/0)": {"r²SCAN's_level_as_percent_of_HSE06's_gap": 53, "G₀W₀'s_level_above_its_valence_band_eV": 3.77, "as_percent_of_its_gap": 52, "steps": [{"from_charge": 0, "to_charge": 1, "G₀W₀'s_level_with_the_atoms_held_eV": 2.65, "r²SCAN's_relaxation_energy_eV": 1.12}]}, "(0/−2)": {"r²SCAN's_level_as_percent_of_HSE06's_gap": 83, "G₀W₀'s_level_above_its_valence_band_eV": 5.79, "as_percent_of_its_gap": 80, "steps": [{"from_charge": 0, "to_charge": -1, "G₀W₀'s_level_with_the_atoms_held_eV": 6.84, "r²SCAN's_relaxation_energy_eV": 0.59, "change_in_a_larger_supercell_eV": -0.01}, {"from_charge": -2, "to_charge": -1, "G₀W₀'s_level_with_the_atoms_held_eV": 3.95, "r²SCAN's_relaxation_energy_eV": 1.31, "change_in_a_larger_supercell_eV": 0.07}]}}}}, "HSE06": {"method": {"name": "HSE06 supercell at one k-point, with the atoms relaxed from where r²SCAN left them after a search in PBEsol, and also from where the other hybrid did, and corrected for its size, with r²SCAN's changes of energy in a larger supercell of 252 atoms", "program": "Our DFT code, after the semilocal runs in VASP 6.6.1, with our own scripts for the search, the relaxations and the size correction", "known_error": "As it's run here, against 9 measured levels of interstitials (all in Si or Ge), this method was 0.13 eV off on average, or 12% of the gap (28% at worst), where guessing mid-gap is 26% off. Any that it didn't find in the gap (2) count as at its edge. That missed our pass mark, since it lacked over a fifth of the levels. It gave no value for 1 more. As it's run here, against 33 measured levels of 4d and 5d metals on a site (21 in Si or Ge), this method was 0.12 eV off on average, or 10% of the gap (32% at worst), and mostly too high, where guessing mid-gap is 26% off. Any that it didn't find in the gap (6) count as at its edge. That passed our mark. The tests of the method as it's run here weren't blind: the calculation, and our rules for which values count, were refined after results on those cases had been seen, though nothing was fitted to them."}, "values": {"host_band_gap_eV": 6.46, "stable_charges": [4, 3, 2, 1, 0, -2], "further_charges_may_be_stable": true, "transition_levels": [{"charges": "+4/+3", "above_valence_band_eV": 0.53, "below_conduction_band_eV": 5.93}, {"charges": "+3/+2", "above_valence_band_eV": 1.2, "below_conduction_band_eV": 5.26}, {"charges": "+2/+1", "above_valence_band_eV": 2.29, "below_conduction_band_eV": 4.17}, {"charges": "+1/0", "above_valence_band_eV": 3.5, "below_conduction_band_eV": 2.95}, {"charges": "0/-2", "above_valence_band_eV": 5.46, "below_conduction_band_eV": 1.0}], "capture_of_a_carrier": {"charge_before": 0, "captures": "hole", "zero_phonon_line_eV": 3.5, "relaxation_energy_eV": 1.17, "mean_phonon_energy_meV": 68, "huang_rhys_factor": 17.3, "classical_barrier_to_nonradiative_capture_eV": 1.16, "emission_peak_if_radiative_eV": 2.33, "emission_width_at_300_K_eV": 0.71}}}, "DD-RSH-CAM": {"method": {"name": "DD-RSH-CAM supercell at one k-point, with the atoms relaxed from where r²SCAN left them after a search in PBEsol, and corrected for its size, with r²SCAN's changes of energy in a larger supercell of 252 atoms", "program": "Our DFT code, after the semilocal runs in VASP 6.6.1, with our own scripts for the search, the relaxations and the size correction", "known_error": "As it's run here, against 9 measured levels of interstitials (all in Si or Ge), this method was 0.23 eV off on average, or 20% of the gap (54% at worst), and mostly too high, where guessing mid-gap is 26% off. Any that it didn't find in the gap (2) count as at its edge. That missed our pass mark, since it lacked over a fifth of the levels. It gave no value for 1 more. As it's run here, against 31 measured levels of 4d and 5d metals on a site (21 in Si or Ge), this method was 0.17 eV off on average, or 13% of the gap (32% at worst), and mostly too high, where guessing mid-gap is 25% off. Any that it didn't find in the gap (6) count as at its edge. That passed our mark. It gave no value for 2 more. The tests of the method as it's run here weren't blind: the calculation, and our rules for which values count, were refined after results on those cases had been seen, though nothing was fitted to them."}, "values": {"host_band_gap_eV": 8.0, "stable_charges": [4, 3, 2, 1, 0, -2], "further_charges_may_be_stable": true, "transition_levels": [{"charges": "+4/+3", "above_valence_band_eV": 1.36, "below_conduction_band_eV": 6.63}, {"charges": "+3/+2", "above_valence_band_eV": 2.0, "below_conduction_band_eV": 6.0}, {"charges": "+2/+1", "above_valence_band_eV": 3.26, "below_conduction_band_eV": 4.73}, {"charges": "+1/0", "above_valence_band_eV": 4.77, "below_conduction_band_eV": 3.23}, {"charges": "0/-2", "above_valence_band_eV": 6.59, "below_conduction_band_eV": 1.41}], "capture_of_a_carrier": {"charge_before": 2, "captures": "electron", "zero_phonon_line_eV": 4.73, "relaxation_energy_eV": 1.47, "mean_phonon_energy_meV": 68, "huang_rhys_factor": 21.4, "classical_barrier_to_nonradiative_capture_eV": 1.82, "emission_peak_if_radiative_eV": 3.27, "emission_width_at_300_K_eV": 0.8}}}}, "agreement": "The functionals r²SCAN, HSE06 and DD-RSH-CAM agree that this defect can turn positive (a donor level) or negative (an acceptor level), and that it is stable at a charge of +4, +3, +2, +1, 0 and −2. A level counts here however deep it is, and needn't dope the crystal. Further charges may be stable in each. Of the levels that can be compared, (+4/+3) differs most: r²SCAN, HSE06 and DD-RSH-CAM put it 10%, 8% and 17% of the way up their gaps, and differ by 9% of the gap. These results aren't independent: the hybrids start from r²SCAN's structures and spins, or from each other's, and try no other charge, and r²SCAN takes HSE06's band edges. At a charge of +2 their spins differ, with a net moment of 0 μB in r²SCAN, 0 μB in HSE06 and 2 μB in DD-RSH-CAM.", "formation_energy_from_the_elements_in_mid_gap": {"about": "The guest comes from its element at 0 K, and any atom that it replaces returns to its own, so no compound limits their chemical potentials. The Fermi level is in the middle of HSE06's gap, and each method has its own lowest charge there. The elements have r²SCAN's structures and magnetic orders in each method, but for weak moments and moves worth under 0.05 eV, and any change that r²SCAN found in a larger supercell is added in each. Unless it's noted otherwise, the r²SCAN and rev-vdW-DF2 values are VASP's, shifted by our DFT code's difference from it on single points in r²SCAN. The HSE06 value comes from the same code and supercells as its levels, with no dispersion forces. The rev-vdW-DF2 value comes from single points in VASP on r²SCAN's structures and spins, at each charge within 0.5 eV of the lowest in r²SCAN. HSE06's and rev-vdW-DF2's formation energies haven't been checked against measurements. The charge in mid-gap is +1 in r²SCAN, +1 in HSE06, 0 in rev-vdW-DF2. HSE06's value rests on elemental Pd, and a hybrid is poorly suited to a metal with partly filled d bands.", "r²SCAN": {"program": "VASP, shifted towards our DFT code", "charge": 1, "energy_eV": 5.06}, "HSE06": {"program": "our DFT code", "charge": 1, "energy_eV": 4.74, "by_charge_with_fermi_level_at_valence_band_top_eV": {"+4": -2.51, "+3": -1.98, "+2": -0.78, "+1": 1.51, "0": 5.01, "−2": 15.92}}, "rev-vdW-DF2": {"program": "VASP, shifted towards our DFT code", "charge": 0, "energy_eV": 5.01}, "agreement": {"on_the_sign": "they agree", "spread_eV": 0.32, "spread_as_percent_of_the_mean_size": 6}}, "explaining_quantities": {"about": "These are for the first supercell, and the charges that came out stable, except those whose energy is only an estimate. Each functional relaxes from the last one's structure, and stops once it's predicted to gain under 8 meV more (16 in r²SCAN, after its first step), so distances may be a few hundredths of an Å off its own minimum, or still the last one's. One k-point can split bonds that should be equal, by as much as 6% for a soft centre in a narrow gap, and so a splitting of that size doesn't show a real distortion. A guest's move off its site may be false too. Orbitals are Kohn–Sham ones at the supercell's one k-point, which misses the band edges, and count from that functional's own valence-band top with no correction for the cell's charge, so they aren't transition levels. The nearest atoms needn't all be bonded.", "host_band_edges_on_r²SCAN's_structure_with_the_mean_potentials_aligned": {"r²SCAN": {"valence_band_top_eV": 0.0, "conduction_band_bottom_eV": 5.23}, "HSE06": {"valence_band_top_eV": -0.82, "conduction_band_bottom_eV": 5.63}}, "host_static_permittivity_in_r²SCAN_principal_values": [11.9, 12.6, 12.6], "r²SCAN": {"moments_and_shares": "within VASP's atomic spheres", "by_charge": {"+4": {"nearest_atoms_Å": {"O": [1.97, 1.97, 2.0, 2.0, 2.02, 2.03]}, "largest_move_of_a_host_atom_Å": 0.45, "the_cell's_moment_μB": 0, "highest_filled_orbital": {"eV": -0.14, "percent_on_the_guest": 0}, "lowest_empty_orbital": {"eV": 1.32, "percent_on_the_guest": 53}}, "+3": {"nearest_atoms_Å": {"O": [1.96, 1.97, 2.06, 2.1, 2.21, 2.23]}, "largest_move_of_a_host_atom_Å": 0.34, "the_cell's_moment_μB": 1, "moment_on_the_guest_μB": 0.56, "highest_filled_orbital": {"eV": 0.46, "percent_on_the_guest": 48}, "lowest_empty_orbital": {"eV": 1.68, "percent_on_the_guest": 61}}, "+2": {"is_settled": false, "nearest_atoms_Å": {"O": [1.96, 1.99, 2.06, 2.13, 2.42]}, "largest_move_of_a_host_atom_Å": 0.32, "the_cell's_moment_μB": 0, "highest_filled_orbital": {"eV": 0.99, "percent_on_the_guest": 62}, "lowest_empty_orbital": {"eV": 2.45, "percent_on_the_guest": 61}}, "+1": {"nearest_atoms_Å": {"O": [2.04, 2.08, 2.28, 2.32, 2.38, 2.55], "Si": [2.49, 2.51]}, "largest_move_of_a_host_atom_Å": 0.4, "the_cell's_moment_μB": 1, "moment_on_the_guest_μB": 0.69, "highest_filled_orbital": {"eV": 1.71, "percent_on_the_guest": 61}, "lowest_empty_orbital": {"eV": 3.09, "percent_on_the_guest": 70}}, "0": {"nearest_atoms_Å": {"O": [2.06, 2.06, 2.4, 2.43], "Si": [2.42, 2.43]}, "largest_move_of_a_host_atom_Å": 0.37, "the_cell's_moment_μB": 0, "highest_filled_orbital": {"eV": 2.42, "percent_on_the_guest": 70}, "lowest_empty_orbital": {"eV": 4.99, "percent_on_the_guest": 8}}, "-2": {"nearest_atoms_Å": {"Si": [2.22, 2.73], "O": [2.29, 2.33, 2.48, 2.57, 2.76], "Zr": [2.43, 2.72]}, "largest_move_of_a_host_atom_Å": 1.46, "the_cell's_moment_μB": 0, "highest_filled_orbital": {"eV": 2.98, "percent_on_the_guest": 38}, "lowest_empty_orbital": {"eV": 5.05, "percent_on_the_guest": 4}}, "-3": {"is_settled": false, "nearest_atoms_Å": {"Si": [2.22, 2.73], "O": [2.33, 2.33, 2.55, 2.67, 2.77], "Zr": [2.44]}, "largest_move_of_a_host_atom_Å": 1.44, "the_cell's_moment_μB": 1, "moment_on_the_guest_μB": 0.03, "highest_filled_orbital": {"eV": 4.7, "percent_on_the_guest": 10}, "lowest_empty_orbital": {"eV": 5.27, "percent_on_the_guest": 0}}}}, "HSE06": {"moments_and_shares": "Hirshfeld's and Voronoi's, in our DFT code", "by_charge": {"+4": {"nearest_atoms_Å": {"O": [1.96, 1.96, 1.97, 1.97, 2.0, 2.01]}, "largest_move_of_a_host_atom_Å": 0.48, "the_cell's_moment_μB": 0, "highest_filled_orbital": {"eV": -0.14, "percent_on_the_guest": 0}, "lowest_empty_orbital": {"eV": 2.71, "percent_on_the_guest": 46}}, "+3": {"nearest_atoms_Å": {"O": [1.94, 1.95, 2.04, 2.08, 2.19, 2.2]}, "largest_move_of_a_host_atom_Å": 0.37, "the_cell's_moment_μB": 1, "moment_on_the_guest_μB": 0.57, "highest_filled_orbital": {"eV": 0.43, "percent_on_the_guest": 36}, "lowest_empty_orbital": {"eV": 3.09, "percent_on_the_guest": 54}}, "+2": {"nearest_atoms_Å": {"O": [1.94, 1.97, 2.04, 2.12, 2.41]}, "largest_move_of_a_host_atom_Å": 0.3, "the_cell's_moment_μB": 0, "highest_filled_orbital": {"eV": 0.9, "percent_on_the_guest": 47}, "lowest_empty_orbital": {"eV": 4.03, "percent_on_the_guest": 54}}, "+1": {"nearest_atoms_Å": {"O": [2.03, 2.06, 2.28, 2.32, 2.37, 2.53], "Si": [2.49, 2.5]}, "largest_move_of_a_host_atom_Å": 0.38, "the_cell's_moment_μB": 1, "moment_on_the_guest_μB": 0.69, "highest_filled_orbital": {"eV": 1.71, "percent_on_the_guest": 49}, "lowest_empty_orbital": {"eV": 4.73, "percent_on_the_guest": 62}}, "0": {"nearest_atoms_Å": {"O": [2.06, 2.06, 2.39, 2.4], "Si": [2.44, 2.45]}, "largest_move_of_a_host_atom_Å": 0.36, "the_cell's_moment_μB": 0, "highest_filled_orbital": {"eV": 2.66, "percent_on_the_guest": 59}, "lowest_empty_orbital": {"eV": 6.19, "percent_on_the_guest": 7}}, "-2": {"nearest_atoms_Å": {"Si": [2.22, 2.71], "O": [2.28, 2.31, 2.47, 2.55], "Zr": [2.44, 2.73]}, "largest_move_of_a_host_atom_Å": 1.48, "the_cell's_moment_μB": 0, "highest_filled_orbital": {"eV": 3.48, "percent_on_the_guest": 28}, "lowest_empty_orbital": {"eV": 6.25, "percent_on_the_guest": 4}}, "-3": {"is_settled": false, "nearest_atoms_Å": {"Si": [2.22, 2.72], "O": [2.32, 2.32, 2.51, 2.66], "Zr": [2.45]}, "largest_move_of_a_host_atom_Å": 1.46, "the_cell's_moment_μB": 1, "moment_on_the_guest_μB": 0.04, "highest_filled_orbital": {"eV": 5.27, "percent_on_the_guest": 8}, "lowest_empty_orbital": {"eV": 6.51, "percent_on_the_guest": 0}}}}, "DD-RSH-CAM": {"moments_and_shares": "Hirshfeld's and Voronoi's, in our DFT code", "by_charge": {"+4": {"nearest_atoms_Å": {"O": [1.93, 1.93, 1.94, 1.94, 1.99, 1.99]}, "largest_move_of_a_host_atom_Å": 0.51, "the_cell's_moment_μB": 0, "highest_filled_orbital": {"eV": -0.12, "percent_on_the_guest": 0}, "lowest_empty_orbital": {"eV": 4.6, "percent_on_the_guest": 47}}, "+3": {"nearest_atoms_Å": {"O": [1.93, 1.94, 2.01, 2.07, 2.19, 2.19]}, "largest_move_of_a_host_atom_Å": 0.4, "the_cell's_moment_μB": 1, "moment_on_the_guest_μB": 0.62, "highest_filled_orbital": {"eV": 0.28, "percent_on_the_guest": 30}, "lowest_empty_orbital": {"eV": 4.89, "percent_on_the_guest": 49}}, "+2": {"nearest_atoms_Å": {"O": [2.07, 2.07, 2.16, 2.16, 2.23, 2.23], "Si": [2.57, 2.57]}, "largest_move_of_a_host_atom_Å": 0.37, "the_cell's_moment_μB": 2, "moment_on_the_guest_μB": 1.34, "highest_filled_orbital": {"eV": 0.77, "percent_on_the_guest": 33}, "lowest_empty_orbital": {"eV": 5.88, "percent_on_the_guest": 65}}, "+1": {"nearest_atoms_Å": {"O": [2.03, 2.05, 2.27, 2.32, 2.36, 2.51], "Si": [2.49, 2.51]}, "largest_move_of_a_host_atom_Å": 0.37, "the_cell's_moment_μB": 1, "moment_on_the_guest_μB": 0.74, "highest_filled_orbital": {"eV": 1.63, "percent_on_the_guest": 58}, "lowest_empty_orbital": {"eV": 6.94, "percent_on_the_guest": 60}}, "0": {"nearest_atoms_Å": {"O": [2.1, 2.1, 2.36, 2.37, 2.59, 2.6], "Si": [2.49, 2.5]}, "largest_move_of_a_host_atom_Å": 0.39, "the_cell's_moment_μB": 0, "highest_filled_orbital": {"eV": 2.87, "percent_on_the_guest": 61}, "lowest_empty_orbital": {"eV": 7.67, "percent_on_the_guest": 9}}, "-2": {"nearest_atoms_Å": {"Si": [2.22, 2.75], "O": [2.29, 2.34, 2.48, 2.55, 2.77, 2.77], "Zr": [2.44, 2.71]}, "largest_move_of_a_host_atom_Å": 1.51, "the_cell's_moment_μB": 0, "highest_filled_orbital": {"eV": 4.06, "percent_on_the_guest": 28}, "lowest_empty_orbital": {"eV": 7.8, "percent_on_the_guest": 3}}, "-3": {"is_settled": false, "nearest_atoms_Å": {"Si": [2.22, 2.76], "O": [2.32, 2.34, 2.51, 2.62, 2.77], "Zr": [2.45, 2.76]}, "largest_move_of_a_host_atom_Å": 1.49, "the_cell's_moment_μB": 1, "moment_on_the_guest_μB": 0.03, "highest_filled_orbital": {"eV": 5.7, "percent_on_the_guest": 6}, "lowest_empty_orbital": {"eV": 8.04, "percent_on_the_guest": 1}}}}}, "structure": {"host": {"relaxed_in": "r²SCAN", "relaxed_by": "our DFT code", "origin_choice": 2, "cell": {"a": 6.623, "c": 5.988}, "sites": [["Zr", "4a", 0, 0.75, 0.125], ["Si", "4b", 0, 0.25, 0.375], ["O", "16h", 0, 0.066, 0.1958]], "starting_structure": "a measured one from the Crystallography Open Database"}, "defect_in_r²SCAN": {"supercell_vectors_Å": [[6.623, -6.623, 5.988], [6.623, 6.623, 5.988], [-6.623, -6.623, 5.988]], "the_16_nearest_atoms_from_the_guest_by_charge_Å": {"+4": [["O", -1.94, 0.26, -0.26], ["O", 1.94, 0.26, 0.26], ["O", 0.37, 1.37, -1.4], ["O", -0.36, 1.37, 1.41], ["O", 0.38, -1.61, -1.16], ["O", -0.38, -1.61, 1.17], ["Si", 1.88, 1.63, -0.74], ["Si", -1.87, 1.63, 0.74], ["Zr", -1.87, -1.98, -0.85], ["Zr", 1.87, -1.98, 0.85], ["O", -1.69, -0.58, -2.62], ["O", 1.69, -0.58, 2.63], ["Si", 1.68, -1.74, -2.25], ["Zr", -1.78, 1.56, -2.31], ["Zr", 1.78, 1.56, 2.31], ["Si", -1.68, -1.74, 2.26]], "+3": [["O", 1.93, 0.25, 0.23], ["O", -1.94, 0.23, -0.26], ["O", -0.4, 1.38, 1.49], ["O", 0.4, -1.7, -1.17], ["O", -0.43, -1.83, 1.16], ["O", 0.43, 1.45, -1.64], ["Si", -1.87, 1.59, 0.74], ["Si", 1.83, 1.61, -0.79], ["Zr", 1.81, -2.01, 0.81], ["Zr", -1.84, -2.01, -0.81], ["O", 1.65, -0.63, 2.61], ["O", -1.68, -0.63, -2.63], ["Zr", 1.75, 1.51, 2.28], ["O", 1.78, 2.71, 0.36], ["Zr", -1.75, 1.51, -2.32], ["O", -1.81, 2.7, -0.39]], "+2, not settled": [["O", 1.94, 0.24, 0.15], ["O", -1.96, 0.19, -0.33], ["O", -0.45, 1.37, 1.47], ["O", 0.39, -1.69, -1.24], ["O", -0.47, -2.11, 1.08], ["Si", 1.74, 1.56, -0.92], ["Si", -1.88, 1.55, 0.64], ["O", 0.47, 1.54, -1.96], ["Zr", 1.73, -2.03, 0.7], ["Zr", -1.81, -2.03, -0.87], ["O", 1.61, -0.67, 2.52], ["Zr", 1.72, 1.47, 2.17], ["O", 1.69, 2.67, 0.24], ["O", -1.78, 2.66, -0.49], ["O", -1.68, -0.66, -2.73], ["Zr", -1.71, 1.46, -2.42]], "+1": [["O", 2.02, 0.25, 0.14], ["O", -2.02, 0.27, -0.4], ["O", -0.53, 1.5, 1.63], ["O", 0.41, -1.88, -1.3], ["O", -0.47, -2.08, 1.06], ["Si", 1.73, 1.53, -0.93], ["Si", -1.85, 1.56, 0.63], ["O", 0.47, 1.53, -1.99], ["Zr", 1.72, -1.99, 0.64], ["Zr", -1.77, -1.97, -0.9], ["O", 1.61, -0.66, 2.49], ["Zr", 1.68, 1.47, 2.14], ["O", 1.66, 2.67, 0.21], ["O", -1.74, 2.69, -0.5], ["O", -1.67, -0.65, -2.76], ["Zr", -1.71, 1.47, -2.42]], "0": [["O", -2.02, 0.29, -0.29], ["O", 2.01, 0.3, 0.34], ["O", 0.43, -2.06, -1.17], ["Si", 1.69, 1.55, -0.76], ["O", -0.45, -2.05, 1.21], ["Si", -1.7, 1.54, 0.81], ["O", 0.5, 1.72, -1.91], ["O", -0.51, 1.69, 1.96], ["Zr", 1.71, -1.94, 0.79], ["Zr", -1.73, -1.94, -0.75], ["O", -1.63, -0.63, -2.62], ["Zr", -1.68, 1.49, -2.24], ["O", 1.62, -0.63, 2.66], ["Zr", 1.66, 1.49, 2.28], ["O", -1.68, 2.71, -0.32], ["O", 1.67, 2.72, 0.37]], "-2": [["Si", -1.42, 1.39, 1.0], ["O", 0.81, -1.96, -0.87], ["O", 2.22, 0.33, 0.64], ["Zr", -1.45, -1.9, -0.44], ["O", 0.97, 1.68, -1.54], ["O", -0.05, -2.06, 1.53], ["Zr", -1.36, 1.48, -1.83], ["Si", 2.17, 1.59, -0.44], ["O", -2.66, 0.7, -0.11], ["O", -0.11, 1.66, 2.23], ["O", -1.43, -0.63, -2.34], ["Zr", 2.02, -1.86, 1.08], ["O", -1.32, 2.78, 0.07], ["Si", 2.04, -1.85, -1.92], ["Si", -1.27, -1.87, 2.57], ["O", -2.52, -1.84, 1.52]], "-3, not settled": [["Si", 1.46, 1.4, -0.92], ["O", -2.23, 0.42, -0.54], ["O", -0.73, -1.97, 1.01], ["Zr", 1.48, -1.88, 0.49], ["O", -0.92, 1.72, 1.64], ["O", 0.2, -2.24, -1.45], ["Si", -2.12, 1.64, 0.53], ["O", 0.17, 1.73, -2.16], ["Zr", 1.4, 1.51, 1.89], ["Zr", -1.91, -1.81, -0.99], ["O", 2.71, 0.74, 0.19], ["O", 1.45, -0.59, 2.41], ["O", 1.37, 2.81, 0.01], ["Si", -1.98, -1.83, 2.02], ["Si", 1.35, -1.88, -2.49], ["O", 2.61, -1.79, -1.45]]}}}, "notes": {"on all the methods": ["Charges from +4 to −4 were calculated, in a supercell of 96 atoms whose images lie 11.1 Å apart. There, at one mean-value k-point, away from Γ, VASP relaxed 136 defect structures with PBEsol, and then, with r²SCAN, the best at each charge that the defect held. A relaxation stops, often at its first step in the second functional, once it is predicted to gain under 4 meV more in the first or 8 meV in the second (16 after its first step), and that gain is counted. One that runs out of steps may have up to 50 meV left. The size correction (after Kumagai and Oba) uses a static permittivity of 11.9 to 12.6 by axis. Of the structures in PBEsol, 84 began from random places, at charges of +4, +3, +2, +1, 0, −1, −2, −3 and −4, and one of these came to no usable end. Where PBEsol left other forms near the best there, the lowest few were relaxed in r²SCAN too. Last, 16 in PBEsol began from the best structure of a nearby charge. That stage found no clearly lower state that is counted. Since the first supercell's size can decide between close structures, one more of them, at a charge of +1, was relaxed in r²SCAN in a larger one too. No clearly lower state came of that.", "The search was cut short on the side of more negative charges, so one that isn't counted may be stable near the conduction band.", "No charge more positive than +4 was calculated, though it may reach one, so a level may be missing, and the formation energy too high.", "Only its likeliest places and some random ones were calculated, so a lower one may have been missed.", "A guest that takes a host atom's site, and leaves that atom between the others, can count as this defect too, but the search often misses such forms. The values aren't compared with those of the two as separate defects, which may cost less.", "Only the nearest neighbours are listed, so longer bonds may be left out.", "Every value leaves out spin–orbit coupling, which in r²SCAN hardly changes the host's gap.", "The host was relaxed with its symmetry kept. On a coarser k-mesh that both codes took, VASP's gap with the supercell's PAW files differs from our DFT code's in HSE06 by +0.007 eV (+0.1%), and in DD-RSH-CAM by +0.024 eV (+0.3%).", "DD-RSH-CAM's share of exact exchange comes from the electronic permittivity in r²SCAN, and wasn't made self-consistent. Fitted to the screening in the random-phase approximation on r²SCAN's bands, its inverse range is 1.47 Å⁻¹.", "The search can still miss a lower structure. In 91 settled defects of a random sample, twelve further random starting structures at each charge that they held lowered the least energy at some Fermi level by over 0.1 eV in 11, in r²SCAN's first supercell. The median of those falls was 0.4 eV (17% of the gap), and the largest 1.9 eV. Counting unstable charges too, 27 of 424 states fell by over 0.1 eV. This record's values include no such further random structures.", "To scale any error here, 0.1 eV is 1.6% of this crystal's gap in HSE06. The tests and other runs of ours that the methods' notes cite mostly used earlier builds of the programs."], "on r²SCAN": ["Aligned by the mean electrostatic potential, HSE06's valence-band top lies 0.82 eV below r²SCAN's, and its conduction-band bottom 0.40 eV above r²SCAN's, whose gap is 5.23 eV with the supercell's settings. Unless it is said below, a deep level stays put while those edges move, so its depth changes by that edge's shift.", "With r²SCAN, VASP also relaxed the states that are stable or nearly so in a larger supercell, of 252 atoms whose images lie 14.5 Å apart, and corrected them likewise. That changed their energies by +0.11 eV at +4, +0.06 eV at +3, 0.00 eV at +2, −0.05 eV at +1, −0.05 eV at 0, −0.07 eV at −1, 0.00 eV at −2, +0.03 eV at −3 and +0.08 eV at −4. The results include those changes, while the structures and the relaxation that follows a capture are the first cell's. Any other charge takes the change of the nearest one that was repeated. Counting from the valence-band top, the first cell alone gave (+4/+3) at 0.72 eV; (+3/+2) at 1.42 eV; (+2/+1) at 2.40 eV; (+1/0) at 3.41 eV; (0/−2) at 5.33 eV; (−2/−3) at 6.34 eV. Not all of that is settled.", "The level (0/−2) takes more than one electron at once (negative U), and there the charge −1 lies 0.34 eV higher.", "At a charge of +2, it has 4 O at 1.96 to 2.13 Å. At a charge of +1, with one unpaired electron and 68% of the atoms' spin on one Pd, it has 5 O at 2.04 to 2.38 Å and 1 Si at 2.49 Å. At a charge of +3, with one unpaired electron and 57% of the atoms' spin on one Pd, it has 6 O at 1.96 to 2.23 Å. At a charge of +4, it has 6 O at 1.97 to 2.03 Å. At a charge of 0, it has 4 O at 2.06 to 2.43 Å and 2 Si at 2.43 Å.", "At a charge of −4 it or the atoms near it can rearrange, but the best such structure that was found misses being stable by 0.29 eV where it comes nearest: it has 2 Si at 2.34 Å, 4 O at 2.41 to 2.69 Å and 4 Zr at 2.65 to 3.04 Å, and 2 O atoms have moved 1.3 Å away from it.", "At a charge of 0 the defect can capture a hole from the valence-band top, which frees 3.41 eV. The atoms then move, by 2.4 amu^½ Å in mass-weighted distance, and give 1.12 eV to phonons, so the emission peaks at 2.29 eV. Of that relaxation, 0.35 eV is the correction for the cell's size, mostly for the ions' polarisation beyond it. The motion and its forces are only those within the cell. By the forces that set off that motion, the phonons' mean energy is 64 meV, and so the Huang–Rhys factor is 18. That makes the band 0.63 eV wide at half its height in the cold, and 0.68 eV at 300 K. The two states' parabolas cross 1.2 eV up, which is the classical barrier to capture without light. Any error in HSE06's gap passes into these energies. Stiff modes rule the phonons' mean energy, so the Huang–Rhys factor is a lower bound. This isn't the light of a transition within Pd's own d or f shells, which wasn't calculated. The hole is taken from its band's edge, though by this method it first traps itself in this crystal, by 0.32 eV, which would lower the zero-phonon line by as much. In our tests of an earlier version of this method in GaN, emission peaks were 0.15 to 0.9 eV too low, or 4 to 26% of its gap.", "Where Pd has a partly filled d or f shell, its levels are less sure, since r²SCAN misplaces such a shell. The spin isn't settled, since in the first supercell, with two unpaired electrons the charge of +2 lies only about 0.09 eV higher than with none.", "At a charge of −3 the last electron lies on the host, is repelled by the defect, and is bound by less than the conduction-band bottom moves from r²SCAN to HSE06, so that charge isn't counted. Whether a charge more negative than −2 is stable isn't known, since that turns on an energy that this method can't give.", "These numbers aren't settled, and are only for information. With the Fermi level at the valence-band top, the formation energy came out at 22.33 eV at a charge of −3 and 29.07 eV at −4. Counted from the valence-band top, the runs put the level (−2/−3) at 6.37 eV.", "With the Fermi level less than 0.63 eV above the valence-band top its energy is below zero, so it would form until it had pushed the Fermi level back.", "The size correction reaches 3.2 eV in the first supercell, so the energy at a charge of +4 and +3 is less sure. The level (+4/+3) lies inside r²SCAN's own valence band, and would leave the gap if it moved with that edge to HSE06's. Its structure at a charge of −2 isn't described here, and may differ by bonds that are broken or made. HSE06 often makes so wide a gap too narrow, by a few tenths of an eV or, in the widest, by over 2 eV, so levels may lie further from one edge or both than is given, and one just inside the true gap may be missed. The edges' error also passes into the formation energies of charged states, and of those with a shallow or localised carrier.", "The chemical potentials rest on energies at 0 K in r²SCAN, by our DFT code, of the elements, the host and any competing phases, each relaxed within its symmetry and searched for lower magnetic states in small cells. Those phases were picked from lists of known and predicted crystals by earlier calculations and learned potentials' estimates, so one may have been missed. Unmeasured cells that seem to be only the host with a little of the guest weren't counted."], "on HSE06": ["Our DFT code then relaxed the perfect cell and eleven of the defect's structures in HSE06, on the same lattice. The perfect cell's atoms moved by up to 0.01 Å, which gained 0.01 eV, and the defect's structures were given the same moves beforehand. The valence-band top and the gap of 6.46 eV are HSE06's by our DFT code for the crystal's own cell, whose atoms were relaxed likewise, but on a k-mesh and with its symmetry kept. That widened the gap by 0.01 eV.", "A charge of −3 isn't counted, since in r²SCAN the last carrier at −3 lies on the host, and is repelled by the defect.", "At each structure's end our DFT code searched for a lower electronic state, with the net spin free. The atoms were held in that search, so it can miss a state that is lower only once they have moved. For the states that count it found none more than 0.03 eV lower.", "At a charge of +2 the defect was also relaxed from the structure and spin that it has in DD-RSH-CAM, which gave no clearly lower state that it holds tightly.", "With r²SCAN, VASP also relaxed the states that are stable or nearly so in a larger supercell, of 252 atoms whose images lie 14.5 Å apart, and corrected them likewise. That changed their energies by +0.11 eV at +4, +0.06 eV at +3, 0.00 eV at +2, −0.05 eV at +1, −0.05 eV at 0, −0.07 eV at −1, 0.00 eV at −2, +0.03 eV at −3 and +0.08 eV at −4. HSE06 wasn't run in that cell, and its energies at those charges are given the same changes. Any other charge takes the change of the nearest one that was repeated.", "As the Fermi level rises through the gap, the defect's charge seems to go from +4 to +3, then +2, then +1, then 0, then −2, then −3. (+4/+3) lies 0.53 eV above the valence-band top and 5.93 eV below the conduction-band bottom. (+3/+2) lies 1.20 eV above the valence-band top and 5.26 eV below the conduction-band bottom. (+2/+1) lies 2.29 eV above the valence-band top and 4.17 eV below the conduction-band bottom. (+1/0) lies 3.50 eV above the valence-band top and 2.95 eV below the conduction-band bottom. (0/−2) lies 5.46 eV above the valence-band top and 1.00 eV below the conduction-band bottom. It takes more than one electron at once (negative U), and there the charge −1 lies 0.35 eV higher. (−2/−3) isn't settled, and came out 6.45 eV above the valence-band top and 0.00 eV below the conduction-band bottom.", "Counting from the valence-band top, the study from r²SCAN's energies, in HSE06's gap of 6.45 eV on r²SCAN's structure, has (+4/+3) at 0.67 eV; (+3/+2) at 1.36 eV; (+2/+1) at 2.34 eV; (+1/0) at 3.41 eV; (0/−2) at 5.35 eV; (−2/−3) at 6.37 eV. Not all of that study's levels are settled.", "At a charge of +2, it has 4 O at 1.94 to 2.12 Å. At a charge of +3, with one unpaired electron and 56% of the atoms' spin on one Pd, it has 6 O at 1.94 to 2.20 Å. At a charge of +1, with one unpaired electron and 68% of the atoms' spin on one Pd, it has 5 O at 2.03 to 2.37 Å. At a charge of +4, it has 6 O at 1.96 to 2.01 Å. At a charge of 0, it has 4 O at 2.06 to 2.40 Å and 2 Si at 2.44 Å.", "At a charge of −4 it can rearrange, but the best such structure that was found misses being stable by 0.38 eV where it comes nearest: it has 2 Si at 2.33 Å, 4 O at 2.41 to 2.67 Å and 4 Zr at 2.66 to 3.04 Å, and 2 O atoms have moved 1.3 Å away from it.", "The defect's own relaxation in HSE06 gained 0.05 eV at +4, 0.03 eV at +3, 0.02 eV at +2, 0.02 eV at +1, 0.02 eV at 0, 0.04 eV at −1, 0.03 eV at −2, 0.04 eV at −3 and 0.03 eV at −4.", "At a charge of 0 the defect can capture a hole from the valence-band top, which frees 3.50 eV. The atoms then move, by 2.5 amu^½ Å in mass-weighted distance, and give 1.17 eV to phonons, so the emission peaks at 2.33 eV. Of that relaxation, 0.35 eV is the correction for the cell's size, mostly for the ions' polarisation beyond it. The motion and its forces are only those within the cell. By the forces that set off that motion, the phonons' mean energy is 68 meV, and so the Huang–Rhys factor is 17. That makes the band 0.66 eV wide at half its height in the cold, and 0.71 eV at 300 K. The two states' parabolas cross 1.2 eV up, which is the classical barrier to capture without light. Any error in HSE06's gap passes into these energies. Stiff modes rule the phonons' mean energy, so the Huang–Rhys factor is a lower bound. This isn't the light of a transition within Pd's own d or f shells, which wasn't calculated. This hybrid's light, as it's calculated here, wasn't checked against measurement.", "Where Pd has a partly filled d or f shell, its levels are less sure, since its starting structures and spins come from semilocal functionals, and a hybrid too can misplace such a shell. That near the conduction-band bottom, and at so high a charge, (−2/−3) may not lie in the gap at all, given the error of the correction for the cell's size.", "HSE06 often makes so wide a gap too narrow, by a few tenths of an eV or, in the widest, by over 2 eV, so levels may lie further from one edge or both than is given, and one just inside the true gap may be missed."], "on DD-RSH-CAM": ["Our DFT code then relaxed the perfect cell and ten of the defect's structures in DD-RSH-CAM, on the same lattice. The perfect cell's atoms moved by up to 0.01 Å, which gained 0.12 eV, and the defect's structures were given the same moves beforehand. The valence-band top and the gap of 8.00 eV are DD-RSH-CAM's by our DFT code for the crystal's own cell, whose atoms were relaxed likewise, but on a k-mesh and with its symmetry kept. That narrowed the gap by 0.01 eV. DD-RSH-CAM's share of exact exchange falls from 100% at short range to 26% at long range, which is the inverse of the crystal's electronic permittivity, and is half way between at 0.3 Å. Where a band edge is made of d levels whose shell isn't full, DD-RSH-CAM's gap can be far too wide: by 1 to 3 eV in the monoxides from MnO to NiO (Liu et al., 2020, J. Phys.: Condens. Matter 32, 015502). In our tests it is 0.7 eV too wide in TiO₂, whose shell is empty, and in LiCoO₂, whose cobalt has no moment, it is 6.5 eV where HSE06 gives 4.2.", "A charge of −3 isn't counted, since in r²SCAN the last carrier at −3 lies on the host, and is repelled by the defect.", "At each structure's end our DFT code searched for a lower electronic state, with the net spin free. The atoms were held in that search, so it can miss a state that is lower only once they have moved. For the states that count it found none more than 0.03 eV lower.", "With r²SCAN, VASP also relaxed the states that are stable or nearly so in a larger supercell, of 252 atoms whose images lie 14.5 Å apart, and corrected them likewise. That changed their energies by +0.11 eV at +4, +0.06 eV at +3, 0.00 eV at +2, −0.05 eV at +1, −0.05 eV at 0, −0.07 eV at −1, 0.00 eV at −2, +0.03 eV at −3 and +0.08 eV at −4. DD-RSH-CAM wasn't run in that cell, and its energies at those charges are given the same changes. Any other charge takes the change of the nearest one that was repeated.", "As the Fermi level rises through the gap, the defect's charge seems to go from +4 to +3, then +2, then +1, then 0, then −2, then −3. (+4/+3) lies 1.36 eV above the valence-band top and 6.63 eV below the conduction-band bottom. (+3/+2) lies 2.00 eV above the valence-band top and 6.00 eV below the conduction-band bottom. (+2/+1) lies 3.26 eV above the valence-band top and 4.73 eV below the conduction-band bottom. (+1/0) lies 4.77 eV above the valence-band top and 3.23 eV below the conduction-band bottom. (0/−2) lies 6.59 eV above the valence-band top and 1.41 eV below the conduction-band bottom. It takes more than one electron at once (negative U), and there the charge −1 lies 0.23 eV higher. (−2/−3) isn't settled, and came out 7.44 eV above the valence-band top and 0.56 eV below the conduction-band bottom.", "Counting from the valence-band top, the study from r²SCAN's energies, in HSE06's gap of 6.4 eV, has (+4/+3) at 0.67 eV; (+3/+2) at 1.36 eV; (+2/+1) at 2.34 eV; (+1/0) at 3.41 eV; (0/−2) at 5.35 eV; (−2/−3) at 6.37 eV. That puts (+4/+3) 5.78 eV, (+3/+2) 5.09 eV, (+2/+1) 4.10 eV, (+1/0) 3.04 eV, (0/−2) 1.09 eV and (−2/−3) 0.07 eV below HSE06's conduction-band bottom. Not all of that study's levels are settled.", "At a charge of +2, with two unpaired electrons and 65% of the atoms' spin on one Pd, it has 6 O at 2.07 to 2.23 Å. At a charge of +3, with one unpaired electron and 59% of the atoms' spin on one Pd, it has 6 O at 1.93 to 2.19 Å. At a charge of +1, with one unpaired electron and 73% of the atoms' spin on one Pd, it has 5 O at 2.03 to 2.36 Å. At a charge of +4, it has 6 O at 1.93 to 1.99 Å. At a charge of 0, it has 4 O at 2.10 to 2.37 Å and 2 Si at 2.49 Å.", "At a charge of −4 it can rearrange, but the best such structure that was found misses being stable by 0.36 eV where it comes nearest: it has 2 Si at 2.35 Å, 4 O at 2.44 to 2.66 Å and 4 Zr at 2.69 to 3.03 Å, and 2 O atoms have moved 1.4 Å away from it.", "The defect's own relaxation in DD-RSH-CAM gained 0.18 eV at +4, 0.11 eV at +3, 0.06 eV at +2, 0.05 eV at +1, 0.08 eV at 0, 0.12 eV at −1, 0.09 eV at −2, 0.15 eV at −3 and 0.11 eV at −4.", "At a charge of +2 the defect can capture an electron from the conduction-band bottom, which frees 4.73 eV. The atoms then move, by 2.7 amu^½ Å in mass-weighted distance, and give 1.47 eV to phonons, so the emission peaks at 3.27 eV. Of that relaxation, 0.34 eV is the correction for the cell's size, mostly for the ions' polarisation beyond it. The motion and its forces are only those within the cell. By the forces that set off that motion, the phonons' mean energy is 68 meV, and so the Huang–Rhys factor is 21. That makes the band 0.75 eV wide at half its height in the cold, and 0.80 eV at 300 K. The two states' parabolas cross 1.8 eV up, which is the classical barrier to capture without light. Any error in DD-RSH-CAM's gap passes into these energies. Stiff modes rule the phonons' mean energy, so the Huang–Rhys factor is a lower bound. This isn't the light of a transition within Pd's own d or f shells, which wasn't calculated. This hybrid's light, as it's calculated here, wasn't checked against measurement.", "Where Pd has a partly filled d or f shell, its levels are less sure, since its starting structures and spins come from semilocal functionals, and a hybrid too can misplace such a shell."]}, "run_times": ["HSE06 single point, with a search for lower states, in our DFT code, 2 runs (96 to 97 atoms): 385 to 506 s each on 8 vCPUs (AMD EPYC).", "HSE06 relaxation, with a search for lower states, in our DFT code, 13 runs (96 to 97 atoms): 219 to 2,904 s each on 8 vCPUs (AMD EPYC, Intel Xeon).", "HSE06 band edges of the host in our DFT code (12 atoms): 14 s on 16 vCPUs (AMD EPYC).", "HSE06 relaxation of the host's own cell in our DFT code (12 atoms): 37 s on 8 vCPUs (Intel Xeon).", "HSE06 band edges of the host in our DFT code (12 atoms): 145 s on 8 vCPUs (Intel Xeon).", "DD-RSH-CAM single point, with a search for lower states, in our DFT code, 2 runs (96 to 97 atoms): 680 to 959 s each on 8 vCPUs (AMD EPYC).", "DD-RSH-CAM relaxation, with a search for lower states, in our DFT code, 11 runs (96 to 97 atoms): 500 to 6,026 s each on 8 vCPUs (AMD EPYC, Intel Xeon).", "DD-RSH-CAM band edges of the host in our DFT code (12 atoms): 18 s on 16 vCPUs (AMD EPYC).", "DD-RSH-CAM relaxation of the host's own cell in our DFT code (12 atoms): 68 s on 8 vCPUs (AMD EPYC).", "DD-RSH-CAM band edges of the host in our DFT code (12 atoms): 216 s on 8 vCPUs (Intel Xeon).", "HSE06 single point of a reference in our DFT code (1 atoms): 21 s on 8 vCPUs (AMD EPYC).", "r²SCAN single point, with a search for lower states, in our DFT code, 8 runs (96 to 97 atoms): 43 to 260 s each on 8 vCPUs (AMD EPYC, Intel Xeon).", "r²SCAN single point of a reference in our DFT code (1 atoms): 3 s on 8 vCPUs (AMD EPYC).", "G₀W₀ of the host in our DFT code (12 atoms): 8 s on 16 vCPUs (AMD EPYC).", "G₀W₀ of a doped supercell in our DFT code, 4 runs (97 atoms): 88 to 225 s each on 16 vCPUs (AMD EPYC, Intel Xeon)."]}